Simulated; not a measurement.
{"formula": "MgO", "space_group": "Pm-3m", "property": "large polarons", "method": {"name": "r²SCAN, by Fröhlich's model and Feynman's solution of it, from the band masses, the Born charges and the vibrations at Γ", "program": "dft", "known_error": "In our tests on six simple semiconductors and halides, the electrons' coupling lay within 20% of the value that follows from measurements in five (listed by Devreese, arXiv:cond-mat/0004497) and was half of it in CuCl (whose measured phonon we took from memory), and holes, edges of d or f bands and compounds of Pb, Bi or Po weren't tested."}, "notes": ["Masses are in electron masses, at the polar phonons' energy from each band edge, and α is the Fröhlich coupling. The model leaves out short-range forces, which can trap a carrier whatever its α.", "The remaining notes are on the crystal's structure and ground state.", "The gap in r²SCAN is typically 20 to 30% too narrow, by our tests."], "structure": {"cell": {"a": 2.623}, "sites": [["Mg", "1a", 0, 0, 0], ["O", "1b", 0.5, 0.5, 0.5]], "relaxed_in": "r²SCAN", "starting_structure": "a calculated one from the Open Quantum Materials Database"}, "values": {"electron_frohlich_coupling": 2.1, "electron_polaron_binding_meV": 168, "electron_polaron_mass_m_e": 0.47, "hole_frohlich_coupling": 4.61, "hole_polaron_binding_meV": 384, "hole_polaron_mass_m_e": null, "mean_longitudinal_polar_phonon_meV": 78}, "ground_state": {"method": "r²SCAN", "program": "dft", "energy_above_hull_meV_per_atom": 810, "magnetic_order": "none"}, "notes_on_the_results": {"notes": ["ε∞ is 3.40 and ε₀ is 92.6, and 1/ε∞ − 1/ε₀, as a mean over directions, is 0.284. The longitudinal polar modes that screen most lie at about 78 meV.", "Electrons, at Γ: the conductivity mass is 0.31, and α uses ⟨√m⟩² = 0.31. Summed over the polar modes, α is 2.10, and with a mean phonon of 78 meV the length √(ħ/2mω) is 12.5 Å. The polaron is bound by 168 meV, and its mass is 0.47.", "Holes, at M: the conductivity mass is 1.1, and α uses ⟨√m⟩² = 1.5. Summed over the polar modes, α is 4.61, and with a mean phonon of 78 meV the length √(ħ/2mω) is 5.7 Å. The polaron is bound by 384 meV, and its mass is 9.2. With the band's anisotropy, the coupling is taken to add to the polaron's mass as α = 6.26 would in a round band. By direction and band, the masses run from about 0.48 to 3.6 or more, so one mass stands for them only roughly. The polaron's mass counts as no value, since at so strong a coupling it rises steeply with any error in α, and the carrier may trap itself.", "The remaining notes are on the crystal's structure and ground state.", "The crystal lies 810 meV per atom above another structure of this formula, a measured one (COD 9006768) in space group Fm-3m."]}, "run_times": {"this_property": ["r²SCAN DFPT Γ-point phonons, permittivity and Born charges with their ground state (2 atoms, 500 k-points, further k-points of its own for the field's response): 6 s on 4 vCPUs (AMD EPYC).", "r²SCAN single point with band energies, 2 runs (2 atoms, 500 k-points, bands at 49 k-points): 4 s each on 4 vCPUs (Intel Xeon).", "Together these used 56 vCPU-seconds."]}}